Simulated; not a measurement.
{"formula": "BaTaSe3", "space_group": "P2_1/c", "property": "Bader charges", "method": {"name": "r²SCAN+rVV10, with Bader's analysis of the density", "program": "our DFT code", "known_error": "In our tests on over 100 crystals, our DFT code's and VASP's mean charges of an element differed by 0.01 e in the median, and by about 0.3 e at most, in perchlorates, where our DFT code's match a calculation with all the electrons."}, "notes": ["Sites are numbered by element in the order of the structure's list, and are given only where an element's atoms differ by 0.05 e or more.", "A Bader charge is not an oxidation state: in a salt it's usually smaller, and in an alloy it also counts how the atoms share the space.", "Our own script averages the atoms' charges, and gives any maximum of the density on a bond between two like atoms of a non-metal or metalloid to those atoms.", "The values leave out spin–orbit coupling."], "caution": "The crystal's structure or ground state is in some doubt; see the notes after the results.", "structure": {"cell": {"a": 9.113, "b": 6.494, "c": 10.629, "beta": 119.05}, "sites": [["Ba", "4e", 0.1424, 0.221, 0.1507], ["Ta", "4e", 0.4326, 0.7074, 0.4282], ["Se", "4e", 0.1325, 0.6919, 0.2248], ["Se", "4e", 0.3112, 0.0708, 0.4749], ["Se", "4e", 0.4447, 0.5789, 0.6535]], "relaxed_in": "r²SCAN+rVV10", "starting_structure": "a calculated one from the Alexandria database"}, "values": {"mean_charges_e": {"Ba": 1.46, "Ta": 1.68, "Se": -1.04}, "charges_of_unlike_sites_e": {"Se1": -1.15, "Se2": -1.02, "Se3": -0.96}, "mean_basin_volumes_Å3": {"Ba": 27.7, "Ta": 15.0, "Se": 31.6}}, "ground_state": {"method": "r²SCAN+rVV10", "program": "our DFT code", "energy_above_hull_meV_per_atom": 107, "magnetic_order": "none"}, "notes_on_the_results": {"notes": ["The remaining notes are on the crystal's structure and ground state.", "The crystal's relaxation moved far from the starting structure.", "The crystal lies 107 meV per atom above another structure of this formula, one from the Materials Project in space group P6_3/mmc.", "At its size, the gap in r²SCAN+rVV10 is typically 20 to 40% too narrow, by our tests, and can be under half the real one."]}, "run_times": {"this_property": ["Our DFT code, r²SCAN+rVV10 single point with Bader charges (20 atoms, 72 k-points): 33 s on 16 vCPUs (Intel Xeon)."]}}